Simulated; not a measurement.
{"series": "Permittivity and gap: anatase TiO₂ with 2 Y for Ti in 8 formula units, made neutral, in the lowest arrangement found, stress-free", "what_changes": "what makes it neutral", "about": "These values are gathered from the members' own records, and the series may have further members that aren't given here. A pair of members is compared in the methods that have both. The methods disagree on it if two put it in opposite orders, each by more than any stated margin, and it's otherwise too close to tell if one is within that margin. Signs are counted likewise. A percentage is null where the mean size is within the margin. Agreement between methods doesn't show that they're right.", "quantities": [{"quantity": "1000 over the mean static permittivity", "methods_and_checks": ["DFT in VASP at 0 K, in small ordered cells, from structures that the learned potential PET-MAD proposed. Each functional has its own relaxations. A ferroelectric cell's permittivity is that of one frozen domain. So a dopant or strain that makes it more polar can lower it here, and yet raise it at room temperature, by bringing the Curie point nearer. No such permittivity has a check against measurements. Of the checks against measurements that bear on such cells, r²SCAN+rVV10 passed 1 and missed 3, as the members' records say. It missed the check of changes with doping and alloying. A doped cell is one arrangement in one shape of cell, either of which can decide the sign of a change."], "members": [{"member": "1 Mo for Ti", "note": "As the cell repeats, its added Y and Mo atoms form endless sheets of sites under 4 Å apart. By formal charges, its ions' shifts give a polarisation in µC/cm² of 12.6 in r²SCAN+rVV10, 12.5 in PBEsol and 10.8 in the LDA. Its own record lists a doubt.", "PBEsol": 28.8}, {"member": "1 O vacancy", "note": "Its own record lists a doubt.", "PBEsol": 46.3}, {"member": "1 W for Ti", "note": "As the cell repeats, its added Y and W atoms form endless sheets of sites under 4 Å apart. By formal charges, its ions' shifts give a polarisation in µC/cm² of 13.7 in r²SCAN+rVV10, 13.6 in PBEsol and 11.5 in the LDA. Its own record lists a doubt.", "PBEsol": 32.9}, {"member": "2 Cl for O", "note": "Its own record lists a doubt.", "PBEsol": 28.3}, {"member": "2 F for O", "note": "Its own record lists a doubt.", "PBEsol": 23.5}, {"member": "2 interstitial H", "note": "By formal charges, its ions' shifts give a polarisation in µC/cm² of 11.5 in r²SCAN+rVV10, 12.9 in PBEsol and 13.7 in the LDA. Its own record lists a doubt.", "PBEsol": 23.0}, {"member": "2 interstitial Li", "note": "As the cell repeats, its added Y and Li atoms form endless rows of sites under 4 Å apart. Its own record lists a doubt.", "PBEsol": 29.8}]}, {"quantity": "the permittivity between fields of ±1 MV/cm along the most polarisable axis", "methods_and_checks": ["DFT in VASP at 0 K, in small ordered cells, from structures that the learned potential PET-MAD proposed. Each functional has its own relaxations. Of the checks against measurements that bear on such cells, r²SCAN+rVV10 passed none and missed 1, as the members' records say. A doped cell is one arrangement in one shape of cell, either of which can decide the sign of a change."], "members": [{"member": "1 Mo for Ti", "note": "As the cell repeats, its added Y and Mo atoms form endless sheets of sites under 4 Å apart. The field switches it in r²SCAN+rVV10 and PBEsol. Its own record lists a doubt.", "PBEsol": 88.8}, {"member": "1 O vacancy", "note": "Its own record lists a doubt.", "PBEsol": 24.8}, {"member": "1 W for Ti", "note": "As the cell repeats, its added Y and W atoms form endless sheets of sites under 4 Å apart. The field switches it in r²SCAN+rVV10 and PBEsol. Its own record lists a doubt.", "PBEsol": 95.5}, {"member": "2 Cl for O", "note": "Its own record lists a doubt.", "PBEsol": 61.9}, {"member": "2 F for O", "note": "Its own record lists a doubt.", "PBEsol": 61.1}, {"member": "2 interstitial H", "note": "Its own record lists a doubt.", "PBEsol": 53.5}, {"member": "2 interstitial Li", "note": "As the cell repeats, its added Y and Li atoms form endless rows of sites under 4 Å apart. Its own record lists a doubt.", "PBEsol": 43.1}]}, {"quantity": "the gap, in eV"}]}